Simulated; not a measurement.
{"formula": "Y2Ga3Al", "space_group": "Fmmm", "property": "plasma frequency and Fermi velocity", "method": {"name": "r²SCAN", "program": "The DFT code and BoltzTraP2 26.3.1", "known_error": "In our tests on 28 metals, its plasma frequencies missed the measured ones by 13% in the median and were mostly too high, most of all in the magnets Fe and FeSn, at 1.7 and 2.6 times the measured."}, "notes": ["BoltzTraP2 interpolated the bands from 980 irreducible k-points. The sums over the Fermi surface are at 300 K, without spin–orbit coupling. The plasma frequency is Drude's, unscreened. All electrons are taken to have one mean free path λ, which isn't calculated. Correlations that make electrons heavier are left out."], "structure": {"cell": {"a": 8.273, "b": 8.417, "c": 14.577}, "sites": [["Y", "8f", 0.25, 0.25, 0.25], ["Y", "8g", 0.247, 0, 0], ["Ga", "8i", 0, 0, 0.1663], ["Ga", "16m", 0, 0.2502, 0.417], ["Al", "8i", 0, 0, 0.3336]], "relaxed_in": "r²SCAN", "starting_structure": "a calculated one from the Alexandria database"}, "values": {"plasma_frequency_eV": 4.3, "rms_fermi_velocity_1e5_m_per_s": 6.32, "resistivity_times_mean_free_path_1e-16_ohm_m2": 17.7, "lowest_plasma_frequency_eV": 3.74, "highest_plasma_frequency_eV": 4.65, "resistivity_times_mean_free_path_along_best_axis_1e-16_ohm_m2": 15.5, "resistivity_times_mean_free_path_along_worst_axis_1e-16_ohm_m2": 21.4}, "ground_state": {"method": "r²SCAN", "program": "dft", "energy_above_hull_meV_per_atom": 14, "magnetic_order": "none"}, "notes_on_the_results": {"notes": ["The plasma frequency is 4.65 eV along b, 4.44 along c and 3.74 along a, with a root mean square of 4.30. On their own k-mesh, these sums have 0.37 states per eV and atom at the Fermi level.", "The resistivity times λ is 15.5 × 10⁻¹⁶ Ω m² along b, 17.2 along c and 21.4 along a, with a harmonic mean of 17.7."]}, "run_times": {"this_property": ["r²SCAN single point with band energies, 7 runs (12 atoms, 192 k-points): from 10 s (bands at 62 k-points) to 41 s (bands at 980 k-points) on 16 vCPUs (AMD EPYC), summing to 2.7 min.", "BoltzTraP2, band interpolation and Boltzmann transport, 4 runs (12 atoms, 6 bands): from 5 s (62 irreducible k-points) to 10 s (980 irreducible k-points) on 4 vCPUs (AMD EPYC), summing to 25 s.", "Together these used 45 vCPU-minutes."]}}